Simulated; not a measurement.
{"formula": "WP2", "space_group": "C2/m", "property": "relaxed structure and formation energy", "method": {"name": "r²SCAN", "program": "our DFT code", "known_error": "On compounds other than oxides and halides in our tests, it missed measured formation enthalpies by 0.06 eV per atom and volumes by 1.6% on average. Its competing phases and elements may have used any of our builds. Put on one zero, their energies agreed within 0.13 meV per atom in nine of ten, but about one magnetic run in fifty ended in another state."}, "notes": ["A learned potential took the relaxation's first steps, and DFT finished it. No distortion of lower symmetry was looked for, except any that an order of spins or orbitals brings, so the crystal may be unstable against one.", "The values with spin–orbit coupling rest on a further run, with no atom moved. All the others leave it out. In our tests on six compounds, our DFT code and VASP differed by 0.01 eV per atom on average in the coupling's effect on the formation energy.", "The hull is built from a list of measured and predicted phases of these elements, in the same method. Most of those were relaxed by a learned potential and then loosely by DFT, which in a few left the potential's cell as it was.", "In our tests the cohesive energies of 22 transition metals missed by 0.4 eV per atom on average, and a compound carries its elements' errors in proportion.", "The states at the Fermi level are averaged over about 0.1 eV.", "A label such as P1 counts that element's sites, in the structure's order.", "The formation energy is relative to bcc W and black P (measured enthalpies usually start from red P or else from white P, which lies higher).", "A real form can lie above another if it is made at high pressure or temperature. DFT can also misrank two forms, as r²SCAN puts rutile above anatase, and hcp Co above bcc."], "structure": {"cell": {"a": 8.483, "b": 3.19, "c": 7.476, "beta": 119.28}, "sites": [["W", "4i", 0.158, 0, 0.2067], ["P", "4i", 0.1385, 0, 0.5252], ["P", "4i", 0.4, 0, 0.0991]], "relaxed_in": "r²SCAN", "before_relaxation": {"source": "a measured one from the Crystallography Open Database", "space_group": "C2/m", "cell": {"a": 8.5, "b": 3.168, "c": 7.466, "beta": 119.37}, "sites": [["W", "4i", 0.1582, 0, 0.2065], ["P", "4i", 0.138, 0, 0.5241], ["P", "4i", 0.4012, 0, 0.1032]]}}, "values": {"formation_energy_eV_per_atom": -0.385, "energy_above_hull_meV_per_atom": 36, "cohesive_energy_eV_per_atom": 5.3, "band_gap_eV": 0.0, "states_at_fermi_level_per_eV_per_atom": 0.25, "unenhanced_sommerfeld_coefficient_mJ_per_K2_per_mol_of_atoms": 0.59, "density_g_per_cm3": 9.25, "volume_Å3_per_atom": 14.7, "magnetic_order": "none", "formation_energy_with_spin_orbit_eV_per_atom": -0.363, "band_gap_with_spin_orbit_eV": 0.0, "states_at_fermi_level_with_spin_orbit_per_eV_per_atom": 0.24, "dimensions_of_bonding": 3, "is_polar": false, "nearest_neighbours_Å": {"P–P": 2.19, "W–P": 2.47}, "neighbours": {"W": "8 P at 2.47 to 2.63 Å and 3 W (1 at 2.94 and 2 at 3.19 Å)", "P1": "3 P (1 at 2.19 and 2 at 2.64 Å) and 3 W (1 at 2.47 and 2 at 2.48 Å)", "P2": "5 W (2 at 2.50, 1 at 2.54 and 2 at 2.63 Å) and 3 P (2 at 2.74 and 1 at 2.75 Å)"}, "lowest_mixture_of_other_formulas": [{"formula": "W2P3", "space_group": "C2/m", "share_of_atoms": 0.667, "formation_energy_eV_per_atom": -0.399, "structure_is_by_analogy": true}, {"formula": "WP4", "space_group": "C2/c", "share_of_atoms": 0.333, "formation_energy_eV_per_atom": -0.294, "structure_is_by_analogy": true}], "energy_above_that_mixture_meV_per_atom": -21}, "measured": ["Measured at an unlisted temperature: a = 8.500 Å, b = 3.168 Å, c = 7.466 Å and β = 119.37° (Monatshefte für Chemie 114, 817, 1983; COD 1537276). The relaxed volume is 0.7% larger. In the measured cell, the relaxed fractional coordinates put every atom within 0.03 Å of its measured place.", "The measured highest Raman-active phonon that isn't an LO mode is 508 cm⁻¹, the highest of the Raman-active modes, by Raman scattering, on a single crystal (Wulferding et al., arXiv:2004.00328, 2020).", "Measured on WP2 (Cmc21): Sommerfeld coefficient 0.5 mJ/(K² mol of atoms) (at low temperatures, by heat capacity, on single crystals).", "Measured on WP2 (Cmc21): band gap 0 eV (a metal, no gap).", "Measured: density 9.3 g/cm³ (α).", "Measured: volume 14.60 Å³/atom (diffraction)."], "notes_on_the_results": {"notes": ["Through its 8 P, W shares faces with 3 W, edges with 6 W, and corners with 4 W.", "The crystal lies 36 meV per atom above another structure of this formula, one from our own calculations in space group P-6m2. That structure has a formation energy of −0.421 eV per atom and 16.5 Å³ per atom, and is listed with 3 atoms in its primitive cell. On its own mesh of k-points, that structure's gap is 0.3 eV in r²SCAN (a full calculation, which looks between those k-points, may find it up to 1 eV narrower, or closed).", "The relaxed crystal is itself among the listed phases, one from the Materials Project, and the Materials Project or the COD lists a sample in its space group.", "No lower state came from starting with parallel spins.", "Its electrons could fill whole bands, but these overlap the next by at least 0.78 eV."]}, "run_times": {"relaxation_and_ground_state": ["Our DFT code, r²SCAN single point, 5 runs (6 atoms): from 8 s (432 k-points, light settings) to 15 s (1,080 k-points) on 4 vCPUs (AMD EPYC), summing to 52 s.", "Our DFT code, r²SCAN relaxation, 2 runs (6 atoms): 8 s (480 k-points, 7 steps) and 9 s (1,080 k-points, 4 steps) on 16 vCPUs (AMD EPYC).", "Our DFT code, r²SCAN single point with band energies (6 atoms, 480 k-points, bands at 691 k-points): 8 s on 16 vCPUs (AMD EPYC).", "Our DFT code, r²SCAN single point with density of states (6 atoms, 240 k-points, 1,920-point k-mesh for the density of states): 5 s on 16 vCPUs (AMD EPYC).", "Our DFT code, r²SCAN+SOC single point with density of states (6 atoms, 240 k-points, 1,920-point k-mesh for the density of states): 15 s on 16 vCPUs (AMD EPYC).", "Together these used 15 vCPU-minutes."]}}